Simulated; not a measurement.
{"formula": "AgAuTeSe3", "space_group": "P2_1/m", "property": "point defect", "of": {"defect": "As on Se's site", "site": ["Se", "2e", 0.3977, 0.25, 0.35]}, "method": {"name": "r²SCAN+rVV10 supercell at one k-point, searched from several starting structures in PBEsol, corrected for its size, and set against HSE06's band edges", "program": "VASP 6.6.1, with our DFT code for the band edges and the permittivity, and pydefect 0.10.1 for the correction", "known_error": "Twenty-four acceptors' levels were 0.26 eV from measured ones on average, and mostly too deep; formation energies were 0.5 eV off for Schottky and Frenkel pairs, nearly all in halides, and a like calculation of neutral oxygen vacancies was 0.8 eV off; those tests had no host whose gap r²SCAN closes."}, "notes": ["The remaining notes are on the crystal's structure and ground state.", "r²SCAN+rVV10 puts Cu's and Ag's filled d levels too high, so such a compound's gap is typically 0.6 to 1.1 eV too narrow, and can close."], "caution": "Some of these results are doubtful; see the notes after them.", "values": {"host_band_gap_eV": 0.22, "stable_charges": [0, -1], "transition_levels": [{"charges": "0/-1", "above_valence_band_eV": 0.02, "below_conduction_band_eV": 0.21, "kind": "shallow acceptor"}], "formation_energy_with_fermi_level_at_valence_band_top_eV": {"0": 0.83, "-1": 0.84}, "formation_energy_with_fermi_level_in_mid_gap_eV": 0.73, "growth_for_these_energies": {"favours_the_defect": "most", "chemical_potentials_from_elements_at_0_K_eV": {"As": -0.31, "Se": -0.05}, "in_equilibrium_with": ["the phases into which the crystal would decompose, in its place", "solid AgSe₂ (structure by analogy)", "solid Ag₂Se from the Materials Project", "solid Ag₃AsSe₃"]}}, "structure": {"cell": {"a": 4.437, "b": 7.856, "c": 8.646, "beta": 96.69}, "sites": [["Ag", "2e", 0.4893, 0.25, 0.6482], ["Au", "2a", 0, 0, 0], ["Te", "2e", 0.3828, 0.25, 0.9502], ["Se", "2e", 0.3977, 0.25, 0.35], ["Se", "4f", 0.0628, 0.0102, 0.2923]], "relaxed_in": "r²SCAN+rVV10", "starting_structure": "a calculated one, made by putting other elements into a structure from the Materials Project or the Crystallography Open Database and relaxing it with the learned potential PET-OMat"}, "ground_state": {"method": "r²SCAN+rVV10", "program": "our DFT code", "energy_above_hull_meV_per_atom": 36, "magnetic_order": "none"}, "notes_on_the_results": {"notes": ["Charges from +1 to −3 were calculated, in a supercell of 48 atoms whose images lie 11.6 Å apart. There, at one mean-value k-point, away from Γ, VASP relaxed 16 defect structures with PBEsol, and then, with r²SCAN+rVV10, the best at each charge that the defect held. A relaxation stops, often at its first step in the second functional, once it is predicted to gain under 4 meV more in the first or 8 meV in the second, and that gain is counted. One that runs out of steps may have up to 50 meV left. The size correction (after Kumagai and Oba) uses a static permittivity of 11 to 28 by axis, from our DFT code's perturbation theory with r²SCAN. That functional gives this crystal next to no gap, so the permittivity is a rough one, from a coarse k-mesh that avoids the points of high symmetry, and with the response to a field in HSE06. Of two sites it is on the one that is lowest at a charge of −1, by 0.08 eV in PBEsol. Its other charges were started only there, and on another site its levels may differ.", "Aligned by the mean electrostatic potential, HSE06's valence-band top lies 0.25 eV below r²SCAN+rVV10's, and its conduction-band bottom 0.07 eV above r²SCAN+rVV10's, whose bands overlap by 0.10 eV with the supercell's settings. Since its bands meet or nearly do, r²SCAN+rVV10's edges needn't be the same states as HSE06's, so whatever rests on them is rough. Spin–orbit coupling is left out, and may narrow that gap by up to a few tenths of an eV. Unless it is said below, a deep level stays put while those edges move, so its depth changes by that edge's shift.", "The level (0/−1) is shallow: no deeper state of its hole was found by a search that began in PBEsol, and a hydrogen-like model with a calculated band mass of 0.33 free-electron masses binds it by roughly 0.017 eV.", "At a charge of −1, it has 2 Se at 2.43 Å and 1 Ag at 2.56 Å, where Se had 2 Se at 2.42 Å and 1 Ag at 2.56 Å.", "These energies put the crystal 36 meV per atom above its competing phases of other formulas, so it is taken as level with them, which narrows the chemical potentials' range or fixes them.", "With so narrow a gap in r²SCAN the bands are far from parabolic, so the band mass is rough, and so is a shallow level's depth. Only the nearest neighbours are listed, so longer bonds may be left out."]}, "run_times": {"this_property": ["Our DFT code, r²SCAN single point, 2 runs (12 atoms): 9 s (45 k-points) and 44 s (300 k-points) on 4 vCPUs (Intel Xeon 6975P-C).", "Our DFT code, r²SCAN single point with band energies, 3 runs (12 atoms): from 22 s (160 k-points, bands at 10 k-points) to 40 s (160 k-points, bands at 248 k-points) on 4 vCPUs, summing to 85 s.", "Our DFT code, HSE06 single point with band energies (12 atoms, 54 k-points, bands at 7 k-points): 5.2 min on 16 vCPUs (Intel Xeon Platinum 8488C).", "Our DFT code, HSE06 single point (12 atoms, 54 k-points): 3.8 min on 16 vCPUs (AMD EPYC).", "Our DFT code, r²SCAN DFPT permittivity and Born charges with their ground state, stopped by an error (12 atoms, 45 k-points): 8.2 min on 16 vCPUs (Intel Xeon).", "Our DFT code, HSE06 DFPT permittivity and Born charges with their ground state (12 atoms, 45 k-points): 31 min on 32 vCPUs (AMD EPYC).", "Our DFT code, r²SCAN DFPT Γ-point phonons with their ground state (12 atoms, 45 k-points): 69 min on 4 vCPUs (Intel Xeon 6975P-C).", "pydefect, finite-size charge corrections, 15 runs: 2 to 4 s each on 4 vCPUs, summing to 34 s.", "Its runs, timed or not, include those on the perfect crystal, and any on an element, but not those behind its hull of competing phases."]}}